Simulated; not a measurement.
{"formula": "Mo3S3Se", "space_group": "R-3", "property": "random alloy", "of": {"alloy": "Mo3(S1-xSex)4", "x": 0.25}, "method": {"name": "r²SCAN on a special quasirandom cell of 84 atoms, at 0 K and without the entropy of mixing", "program": "The DFT code, and icet 4.0 for the arrangement", "known_error": "We have no test on such alloys, and in our tests on eight alloys of two metals, the mixing energy missed the measured or fitted one by 17 meV per atom on average, and by 48 in Cu–Au."}, "notes": ["Neither end member was found to have moments, and the cell was calculated without spin.", "The distances are means over each shared site's 3 or 4 nearest atoms.", "Se is spread evenly over 2 kinds of site, though real atoms may prefer one.", "The formation energy is relative to bcc Mo, orthorhombic S₈ and trigonal Se."], "values": {"mixing_energy_meV_per_atom": 1.8, "interaction_parameter_eV_per_shared_site": 0.017, "formation_energy_eV_per_atom": -0.739, "density_g_per_cm3": 5.46, "volume_Å3_per_atom": 20.12, "volume_above_vegards_law_percent": 0.6, "mean_nearest_neighbour_distances_Å": {"Mo–S": 2.44, "Mo–Se": 2.58}}, "structure": {"cell": {"a": 9.419, "c": 11}, "sites": [["Mo", "18f", 0.0133, 0.1704, 0.3926], [{"S": 0.75, "Se": 0.25}, "6c", 0, 0, 0.2201], [{"S": 0.75, "Se": 0.25}, "18f", 0.0184, 0.3786, 0.2495]], "relaxed_in": "r²SCAN", "starting_structure": "one between the relaxed Mo3S4 and Mo3Se4, both begun in the structure of Mo3S4, which is a measured one from the Crystallography Open Database"}, "ground_state": {"method": "r²SCAN", "program": "dft", "energy_above_hull_meV_per_atom": 50}, "notes_on_the_results": {"notes": ["Among measured and predicted phases the hull is of MoS2 (P6_3/mmc), Mo3Se4S2 (Cmcm) and Mo, and lies 48 meV per atom below the end members in this structure, from which the mixing energy is taken.", "The mixing energy takes the end members on the cell's own k-points, and would be 1.8 meV per atom with them on their usual meshes. In our tests on small cells of metals, the k-points left errors of up to 4 meV per atom in the mixing energy.", "The structure is the supercell's average, in Mo3S4's symmetry, and the atoms lie up to 0.20 Å from its sites. A learned potential took the relaxation's first steps, and DFT finished it."]}, "run_times": {"this_property": ["r²SCAN single point, 2 runs (14 atoms): 11 s (54 k-points, spin-polarised) and 12 s (128 k-points, light settings) on 4 vCPUs.", "r²SCAN single point, 9 runs: from 4 s to 13 s (both of those: 14 atoms, 128 k-points, spin-polarised, light settings) on 16 vCPUs (AMD EPYC), summing to 61 s.", "r²SCAN relaxation (14 atoms, 160 k-points, 7 steps): 12 s on 16 vCPUs (Intel Xeon).", "r²SCAN single point with band energies (14 atoms, 196 k-points, bands at 148 k-points): 8 s on 16 vCPUs (AMD EPYC).", "The learned potential PET-MAD, first guess at the structure, which DFT may not use (14 atoms): 16 s on 4 vCPUs (Intel Xeon).", "r²SCAN single point, 5 runs (14 atoms): from 12 s (48 k-points) to 23 s (32 k-points, spin-polarised) on 4 vCPUs (Intel Xeon), summing to 84 s.", "r²SCAN single point, 12 runs: from 9 s (14 atoms, 108 k-points, spin-polarised, light settings) to 7.4 min (84 atoms, 60 k-points) on 16 vCPUs (Intel Xeon), summing to 14 min.", "r²SCAN relaxation, 3 runs: from 30 s (14 atoms, 128 k-points, spin-polarised, 6 steps) to 4.7 min (84 atoms, 2×2×2 k-mesh, 11 steps) on 16 vCPUs (Intel Xeon), summing to 5.8 min.", "r²SCAN single point with band energies (14 atoms, 160 k-points, bands at 136 k-points): 24 s on 16 vCPUs (Intel Xeon).", "r²SCAN single point with band energies (14 atoms, 6 k-points, bands at 7 k-points): 9 s on 4 vCPUs (Intel Xeon).", "The learned potential PET-MAD, relaxations of the shaken end members, with the choice of their supercell (84 atoms): 53 s on 4 vCPUs (Intel Xeon).", "HSE06 single point with band energies, 3 runs (14 atoms, bands at 7 k-points): from 28 s (54 k-points) to 1.7 min (6 k-points) on 16 vCPUs (Intel Xeon), summing to 3.4 min.", "icet and the learned potential PET-MAD, search for a special quasirandom structure, and its relaxation to start DFT from (84 atoms): 72 s on 4 vCPUs (Intel Xeon).", "r²SCAN+SOC single point with band energies (14 atoms, 6 k-points, bands at 7 k-points): 21 s on 16 vCPUs (Intel Xeon).", "Together these used 7.0 vCPU-hours.", "Its runs, timed or not, include those on its pure end members."]}}